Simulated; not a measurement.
{"material": "amorphous Mo₅₂W₃₃B₁₅", "family": "amorphous metals", "design": {"base": "Mo", "second": "W", "second_percent": 33, "third": "B", "third_percent": 15, "fourth": null, "fourth_percent": 0}, "nominal_atomic_percent": {"B": 15.0, "Mo": 52.0, "W": 33.0}, "method": "One cell of this glass, which learned potentials quenched from the melt and DFT then relaxed. One cell's values scatter about the glass's. So fast a quench leaves more disorder than a real glass has, and the composition may really crystallise or unmix. VASP then calculated the cells in r²SCAN at one k-point, without spin. A cell counts as relaxed if no force is over 0.15 eV/Å. For the moduli, our DFT code relaxed the atoms of this cell further, to a tolerance of 0.01 eV/Å, in r²SCAN at one k-point, at VASP's volume and with spin treated as in VASP. No atom moved by more than 0.03 Å. Our DFT code then relaxed the atoms again under each of six strains, at ±1%. A cell gives no moduli if an atom then moves by over 0.15 Å. One k-point is coarse for a metal, so a finer mesh could move the moduli either way. The moduli are Voigt's averages, an upper bound. Neighbours are counted within the mean of their solid-angle shells (but within 0.4 Å of the sum of their covalent radii for a pair of B or P with B, Si, P or Ge), and their means are over the atoms. The mean bond length averages each kind of bond's median. The formation energy is from the elements' crystals and molecules, whose runs had their own cutoff and k-meshes, with no correction.", "check_against_measurements": {"summary": "Against measurements on amorphous metals, this method's mean error, and its root-mean-square error in a change, were: density 3% high and 9% (31 cases); Young's modulus 9% low and 17% (58 cases, and 2 with no value). Over amorphous materials of all sorts, they were 1% high and 2% for 50 bond lengths, and 1% high and 13% for 53 coordination numbers. No formation energy or thermal conductivity was compared. Magnetisations were compared almost only for alloys rich in Fe, Co and Ni. The spins start parallel, so a dilute alloy can keep a moment here and really be no ferromagnet, as Co₄₅Y₅₅ did, with 0.12 T. Moduli for which DFT relaxed the atoms under strain, as here, weren't compared with measurements. In those that were, a learned potential proposed how the atoms shift, which relaxes them less fully, and so gives stiffer values. So this record's method is probably further below measured moduli, on average, than that comparison shows.", "properties": {"density": {"bar": "missed, with an error in a change of 9%, against a bar of 5.5% and 80% for predicting no change", "least_change_taken_as_resolved": "10%"}, "Young's modulus": {"bar": "unchecked", "least_change_taken_as_resolved": "22%"}}}, "atoms_in_the_cell": {"B": 16, "Mo": 54, "W": 34}, "density_g_per_cm3": 12.655, "youngs_modulus_gpa": 183.041, "mean_coordination": 12.462, "mean_bond_length_angstrom": 2.779, "formation_energy_ev_per_atom": 0.198, "bulk_modulus_gpa": 262.934, "shear_modulus_gpa": 66.129, "failures": [], "structure_from_the_learned_potential": {"cubic_cell_side_angstrom": 11.525, "positions_angstrom": {"B": [[1.43, 1.762, 1.76], [10.93, 8.351, 2.034], [3.619, 6.811, 5.404], [6.145, 11.263, 10.215], [0.192, 4.196, 3.616], [0.536, 10.764, 4.42], [8.412, 7.134, 5.086], [5.88, 8.737, 7.851], [5.369, 3.266, 9.808], [9.689, 4.196, 8.247], [10.155, 1.528, 5.645], [8.86, 8.807, 4.373], [6.766, 9.429, 1.42], [5.602, 9.895, 2.687], [0.231, 9.881, 5.967], [2.491, 10.992, 9.733]], "Mo": [[4.17, 3.077, 7.802], [4.397, 4.504, 5.5], [9.411, 5.12, 0.757], [3.347, 4.612, 9.938], [5.508, 10.572, 6.508], [0.79, 0.839, 9.369], [2.966, 5.622, 7.373], [11.107, 0.937, 0.351], [3.141, 9.063, 10.867], [3.166, 0.43, 7.573], [2.649, 5.786, 1.06], [5.807, 5.092, 8.398], [6.799, 5.566, 1.948], [1.864, 2.861, 11.39], [1.832, 7.235, 9.482], [4.608, 3.829, 0.686], [5.263, 3.087, 3.491], [1.31, 7.487, 6.331], [2.52, 10.108, 5.344], [9.296, 0.659, 9.663], [9.483, 3.983, 3.084], [7.19, 3.046, 1.962], [4.742, 8.776, 4.505], [1.614, 3.153, 8.454], [7.39, 10.332, 8.611], [10.796, 3.343, 10.09], [4.95, 10.829, 0.557], [6.718, 3.625, 6.46], [11.425, 5.26, 7.54], [2.056, 11.475, 0.396], [11.412, 3.425, 1.413], [11.395, 1.764, 3.645], [3.658, 8.531, 7.054], [6.33, 1.747, 11.15], [0.253, 6.056, 2.322], [10.197, 8.159, 6.373], [7.2, 10.639, 4.334], [9.315, 6.948, 2.829], [8.123, 0.698, 6.758], [3.847, 1.531, 1.573], [9.873, 10.897, 4.861], [8.844, 2.333, 0.2], [7.447, 5.151, 4.411], [10.58, 7.603, 0.063], [4.611, 0.062, 3.907], [8.493, 5.897, 7.107], [7.742, 8.98, 6.39], [4.477, 7.278, 9.009], [1.407, 9.749, 8.026], [7.956, 3.101, 8.826], [4.557, 5.944, 3.314], [9.139, 9.04, 10.002], [0.596, 5.466, 10.877], [7.164, 4.537, 10.88]], "W": [[10.965, 7.659, 8.771], [6.099, 8.949, 10.626], [2.395, 3.568, 2.907], [5.192, 6.226, 11.228], [9.298, 0.899, 2.45], [10.307, 10.54, 7.784], [6.926, 7.951, 3.421], [9.264, 3.58, 6.073], [10.481, 5.861, 4.95], [4.826, 8.034, 1.552], [6.741, 0.426, 2.104], [0.734, 0.578, 6.332], [0.282, 9.96, 10.443], [7.996, 10.824, 0.039], [2.792, 2.285, 5.437], [9.035, 9.64, 2.262], [0.061, 10.559, 2.198], [4.509, 10.284, 9.024], [2.12, 0.553, 3.497], [3.171, 9.92, 2.388], [7.887, 1.931, 4.415], [7.278, 7.295, 8.94], [7.803, 7.529, 0.439], [10.507, 2.054, 7.821], [0.099, 8.527, 4.07], [5.856, 6.794, 6.194], [6.02, 1.212, 8.462], [1.435, 8.38, 1.095], [3.723, 1.549, 10.125], [9.302, 5.782, 9.768], [1.788, 5.408, 4.785], [5.422, 1.545, 5.753], [2.484, 7.576, 3.52], [0.341, 3.335, 5.721]]}}, "structure_relaxed_by_dft": {"cubic_cell_side_angstrom": 11.505, "positions_angstrom": {"B": [[1.356, 1.721, 1.735], [10.846, 8.372, 2.119], [3.639, 6.799, 5.333], [6.093, 11.246, 10.216], [0.141, 4.197, 3.677], [0.457, 10.723, 4.436], [8.359, 7.081, 5.13], [5.856, 8.771, 7.867], [5.4, 3.187, 9.783], [9.71, 4.241, 8.217], [10.188, 1.538, 5.686], [8.896, 8.757, 4.476], [6.743, 9.43, 1.401], [5.576, 9.89, 2.665], [0.254, 9.822, 6.013], [2.428, 10.871, 9.748]], "Mo": [[4.25, 2.977, 7.732], [4.422, 4.458, 5.433], [9.348, 5.123, 0.72], [3.324, 4.474, 9.87], [5.445, 10.537, 6.488], [0.835, 0.819, 9.333], [2.89, 5.454, 7.244], [11.076, 0.991, 0.297], [3.062, 8.932, 10.843], [3.189, 0.444, 7.592], [2.608, 5.78, 1.045], [5.752, 5.043, 8.387], [6.731, 5.567, 1.879], [1.884, 2.826, 11.348], [2.102, 6.863, 9.534], [4.596, 3.827, 0.696], [5.337, 3.07, 3.454], [1.352, 7.542, 6.273], [2.54, 10.222, 5.324], [9.32, 0.678, 9.667], [9.451, 4.047, 3.04], [7.245, 3.044, 1.895], [4.699, 8.772, 4.432], [1.683, 3.027, 8.275], [7.352, 10.368, 8.597], [10.842, 3.419, 10.044], [4.936, 10.826, 0.571], [6.783, 3.608, 6.44], [11.458, 5.362, 7.563], [2.024, 11.428, 0.396], [11.425, 3.477, 1.419], [11.23, 1.855, 3.706], [3.68, 8.49, 6.911], [6.358, 1.734, 11.156], [0.219, 6.068, 2.333], [10.2, 8.134, 6.597], [7.188, 10.598, 4.369], [9.238, 6.923, 2.877], [8.12, 0.705, 6.782], [3.815, 1.587, 1.642], [9.836, 10.852, 4.975], [8.887, 2.454, 0.1], [7.4, 5.124, 4.36], [10.356, 7.733, 0.192], [4.576, 0.049, 3.845], [8.402, 5.8, 7.086], [7.713, 8.918, 6.432], [4.46, 7.276, 8.857], [1.443, 9.673, 8.047], [7.966, 3.112, 8.859], [4.512, 5.93, 3.221], [9.073, 8.957, 9.78], [0.454, 5.544, 10.912], [7.111, 4.642, 10.791]], "W": [[11.247, 7.754, 8.939], [6.044, 8.931, 10.578], [2.326, 3.513, 2.901], [5.026, 6.27, 11.131], [9.336, 0.881, 2.341], [10.324, 10.58, 7.804], [6.901, 7.926, 3.496], [9.373, 3.604, 6.007], [10.493, 5.92, 5.015], [4.842, 8.01, 1.544], [6.732, 0.406, 2.142], [0.73, 0.553, 6.311], [11.478, 10.101, 10.546], [8.019, 10.788, 0.044], [2.867, 2.172, 5.32], [8.938, 9.614, 2.363], [11.478, 10.577, 2.236], [4.446, 10.246, 9.033], [1.974, 0.517, 3.457], [3.135, 9.912, 2.348], [8.0, 1.944, 4.392], [7.197, 7.22, 8.906], [7.767, 7.59, 0.428], [10.529, 2.094, 7.839], [0.013, 8.495, 4.141], [5.915, 6.736, 6.087], [6.038, 1.168, 8.416], [1.334, 8.377, 1.09], [3.732, 1.458, 10.127], [9.326, 5.892, 9.729], [1.778, 5.442, 4.71], [5.532, 1.499, 5.677], [2.445, 7.586, 3.467], [0.54, 3.324, 5.81]]}}, "run_times": ["tight r²SCAN relaxation in our DFT code, 5 runs (96 to 104 atoms): 25 to 117 s each on 16 vCPUs (AMD EPYC, Intel Xeon).", "r²SCAN relaxations in our DFT code at a strain of each sign, 15 runs (96 to 104 atoms): 58 to 248 s each on 16 vCPUs (AMD EPYC, Intel Xeon)."]}